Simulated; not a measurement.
{"formula": "Y3Pd2Zn", "space_group": "P-3m1", "property": "orbital make-up of the electronic states", "method": {"name": "r²SCAN, with Löwdin's projections of the states", "program": "our DFT code", "known_error": "In our tests on 61 crystals, our DFT code and VASP agreed within 0.05 eV on a centre and 1 point on a share nine times in ten, but another choice of orbitals often changes a share by 10 to 60% of itself, and typically moves a centre by 0.1 eV, or by 0.3 for an early metal's d and 0.7 for a metal's p."}, "notes": ["Our DFT code projects the states on free atoms' orbitals, made orthogonal by Löwdin's method, and our own script averages over energy, so counts and shares are approximate.", "A shell's centre is the mean energy of the middle 80% of its filled states, over all its element's atoms, and its marks are the means around their 10% and 90% points. Its count includes its share of the bonds, so a formally empty shell has one too.", "In our tests against measurement (in arXiv:1505.05245 and arXiv:2007.11150), r²SCAN put the d states of Zn and Cd 1.6 to 3.2 eV too high.", "Energies are from the Fermi level, and states are counted down to −12 eV, or −17 for Y 4d and Zn 3d. A shell may have gaps between its marks, so its centre is a mean and needn't be a level. Weight in a distant band can pull a mark far out, and the centre too.", "Densities of states are of both spins, and are converged to about 5%, except beside narrow peaks and in dips. Those at the Fermi level are averaged over about 0.1 eV, so beside a steep edge they take in its tail.", "The rest of the states lies in shells that aren't named, such as most elements' outer s, or in no orbital, as between the atoms. Most metals' empty p shells aren't projected on, so their neighbours' counts and shares take in part of that weight.", "The d shell of Y is wide enough to take in part of the neighbours' states, so its weight in the filled states and at the Fermi level can be too high."], "caution": "The crystal's structure or ground state is in some doubt; see the notes after the results.", "structure": {"cell": {"a": 4.978, "c": 12.194}, "sites": [["Y", "2c", 0, 0, 0.2462], ["Y", "2d", "1/3", "2/3", 0.0797], ["Y", "2d", "1/3", "2/3", 0.5827], ["Pd", "1a", 0, 0, 0], ["Pd", "1b", 0, 0, 0.5], ["Pd", "2d", "1/3", "2/3", 0.8274], ["Zn", "2d", "1/3", "2/3", 0.3304]], "relaxed_in": "r²SCAN", "starting_structure": "a calculated one from the Alexandria database"}, "values": {"filled_shells": {"Y 4d": {"electrons_per_atom": 2.1, "centre_eV": -2.12, "lower_mark_eV": -4.3, "upper_mark_eV": -0.3}, "Pd 4d": {"electrons_per_atom": 9.3, "centre_eV": -3.34, "lower_mark_eV": -3.9, "upper_mark_eV": -2.5}, "Zn 3d": {"electrons_per_atom": 9.9, "centre_eV": -7.35, "lower_mark_eV": -7.4, "upper_mark_eV": -7.3}}, "states_at_the_fermi_level_per_eV_per_atom": 0.59, "mean_states_per_eV_per_atom_in_ranges_from_the_fermi_level": {"−1.5 to 0 eV": 0.52, "−0.3 to 0 eV": 0.63, "0 to 0.3 eV": 0.59, "0 to 1.5 eV": 0.79}, "shares_at_the_fermi_level_percent": {"Y 4d": 59, "Pd 4d": 12, "the rest": 29}, "states_at_the_fermi_level_per_eV_per_atom_of_its_element": {"Y 4d": 0.7, "Pd 4d": 0.21, "Zn 3d": 0.01}}, "ground_state": {"method": "r²SCAN", "program": "our DFT code", "energy_above_hull_meV_per_atom": 32, "magnetic_order": "none"}, "notes_on_the_results": {"notes": ["Within 1.5 eV of the Fermi level the density of states, per eV and atom and averaged over about 0.1 eV, is highest (1.24) at +1.00 eV. It stays above half of that from +0.48 to +1.33 eV. Within 1.5 eV of the Fermi level it is lowest (0.28) at the lower end of that range.", "The remaining notes are on the crystal's structure and ground state.", "Another structure of this formula, one from Alexandria in space group P4/mmm, lies 11 meV per atom below the crystal."]}, "run_times": {"this_property": ["Our DFT code, r²SCAN single point with density of states (12 atoms, 192 k-points, 1,350-point k-mesh for the density of states): 25 s on 16 vCPUs (AMD EPYC)."]}}